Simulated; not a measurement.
{"formula": "Al2O3", "crystal": "Al2O3", "space_group": "R-3c", "property": "how much a point defect lowers the lattice thermal conductivity", "of": {"defect": "C on O's site", "site": "18e (0.3063, 0, 0.25)", "charge": 0, "unpaired_electrons": 2, "guest's_distance_from_that_site_in_r²SCAN_Å": 0.09, "masses_amu": {"C": 12.0, "O": 16.0}, "1e20_per_cm3_as_percent_of_the_atoms": 0.085}, "series": ["Defects on O's site in Al2O3, at a charge of 0, as scatterers of heat", "C on O's site in Al2O3, at each charge, as a scatterer of heat", "C on O's site in different crystals, at a charge of 0, as a scatterer of heat"], "method": {"programs": "VASP 6.6.1 for the forces, phono3py 4.13 for three-phonon scattering and the Boltzmann equation, FourPhonon 1.3 for four-phonon scattering, and our own scripts for the sum over the three lowest branches, isotope scattering (by Tamura's formula), relaxations, force constants and T-matrix", "steps": ["The defect's spin and starting structure were taken from a separate search of ours in VASP, among several structures. By that search's energies in r²SCAN, set against HSE06's band edges, this is its stable charge for Fermi levels from 2.75 to 3.93 eV above the valence-band top, in a gap of 8.11 eV.", "It was relaxed in r²SCAN in supercells of 80 and 160 sites, and from r²SCAN's structure in HSE06 and in PBEsol in 80, each at that method's own lattice constants, with its spin held. Its distances and stretching constants are given for the large supercell in r²SCAN, and for the small one in the other two. ", "In each of those, force constants were calculated for the guest and its first neighbours, and for any far-moved or spin-bearing atoms and their neighbours, by moves of ±0.02 Å, with symmetry used for equivalent atoms. In r²SCAN's small supercell that was done for the nearest 17 atoms, out to about the second neighbours, and every method takes the outer ones' part from there. HSE06 and PBEsol take the change from the small supercell to the large one from r²SCAN. Further out, to about 8 Å, the change in the force constants comes from the defect's strain and the pure crystal's third-order constants.", "Each phonon's rate of scattering is the T-matrix's, which holds to all orders for one defect in an endless crystal (after Mingo and others, 2010). It's averaged over the defect's orientations, multiplied by the concentration, and added to the phonon's other rates. A rate that is given for a frequency is a weighted mean over the phonons within about 12% of it, each scaled to it as the fourth power (or within about 20% and as the square, for the pure crystal's). So near a sharp resonance it can be far from the rate at that very frequency. Mass and bonds interfere, so their separate parts don't add up to the whole. A resonance here is a frequency at which one scattering channel's phase shift rises through an odd multiple of π/2, where that channel scatters as strongly as it can. It may be sharp or very broad, and is counted only if the shift goes on by at least 0.1π before it falls back. The shifts are found with the crystal's spectrum smoothed over about 0.2% of its highest frequency, so a resonance that needs a sharper feature of that spectrum, such as a flat band's edge, isn't counted. In 200 tests on coarser grids of frequencies and wavevectors, 96% gave the same result within 3%. In the others the lowest resonance moved by up to 60%, or was found on only one grid.", "The pure crystal was relaxed in each method, at 0 K and with no thermal expansion. HSE06's was relaxed in r²SCAN with the hybrid's change in the forces and stress added, as found in a supercell of 80 atoms.", "Its harmonic force constants come from moving each atom by ±0.02 Å, in r²SCAN in a supercell of 160 atoms. HSE06's and PBEsol's are those, plus the method's own difference from r²SCAN in 80 atoms. Each supercell has one k-point, away from Γ, and a cutoff of 420 eV. The dipoles' long-range part has VASP's Born charges in PBEsol, and the electronic permittivity in r²SCAN from our DFT code. It's multiplied by 1.01 in HSE06 and 0.92 in PBEsol, as fitted to their distant force constants.", "Its third- and fourth-order constants were fitted to the forces in small, randomly shaken supercells, in r²SCAN and in PBEsol. HSE06 has no fit of its own. It takes r²SCAN's, with the third order multiplied by 0.99, the ratio of the two methods' cubic forces in one shaken supercell.", "The conductivity is the lattice's alone, with three-phonon, four-phonon and natural isotope scattering, and is a mean over directions unless one is named. Relaxation times were summed over a mesh of 2,535 wavevectors, except in the three lowest branches, which our own script summed over 6,000 distinct ones that crowd towards Γ. There the three- and four-phonon rates are interpolated, with the three-phonon ones near Γ calculated on meshes two and four times as fine. For longer waves than were calculated, both are taken to fall as the square of the frequency. What the full solution of the Boltzmann equation adds to the relaxation times' result was taken from a mesh of 441 wavevectors, and the tunnelling between branches was added."], "known_error": "This method missed our pass mark against measurements at 300 K. For 11 impurities that give few free carriers, r²SCAN's added thermal resistivity is typically off by a factor of 1.6, either way, where the mark was 1.5. The worst three are off by 2.5 to 3, and the conductivity itself typically by 22%. Of 21 pairs of their samples that differ clearly, 15 are in the right order. A twelfth impurity gave no result. No oxide is in that check. The change in the force constants is cut off beyond the nearest atoms, in every method alike. Against r²SCAN's own forces for a frozen sound wave, on ten dopants, that put the bonds' part of the scattering off by about 10% in the middle of the acoustic band, and by a typical factor of 1.5 (2.7 at worst) at the lowest frequencies tested, either way. Against published calculations of 12 defects, r²SCAN's added resistivity is within 40% for nine. For three shallow dopants it's about two to four times smaller than theirs, which we haven't explained."}, "results": {"r²SCAN": {"mean_conductivity_at_300_K_W_per_m_K": {"pure": 38.8, "1e17 per cm³": 38.8, "1e18 per cm³": 38.8, "1e19 per cm³": 38.6, "1e20 per cm³": 36.4, "1e21 per cm³": 27.2}, "defects_per_cm3_that_lower_it_by": {"a tenth": 1.8e+20, "half": "over 1e21"}, "with_1e20_defects_per_cm3": {"fall_at_300_K_percent": 6.2, "added_thermal_resistivity_at_300_K_m_K_per_kW": 1.7, "conductivity_at_300_K_with_part_of_the_scattering_W_per_m_K": {"the change of mass alone": 38.7, "the change of the bonds alone": 36.3}, "other_conductivities_W_per_m_K": {"across c, at 300 K": {"pure": 38.9, "with_defects": 36.6}, "along c, at 300 K": {"pure": 38.7, "with_defects": 36.2}, "at 200 K": {"pure": 76.0, "with_defects": 68.3}, "at 400 K": {"pure": 26.5, "with_defects": 25.4}, "at 600 K": {"pure": 16.7, "with_defects": 16.3}, "with boundaries that limit free paths to 20 nm, at 300 K": {"pure": 13.3, "with_defects": 12.5}, "with boundaries that limit free paths to 100 nm, at 300 K": {"pure": 22.5, "with_defects": 20.8}, "with boundaries that limit free paths to 1000 nm, at 300 K": {"pure": 32.2, "with_defects": 29.9}}, "below_which_half_of_the_heat_is_carried_by_relaxation_times_at_300_K": {"frequency_THz": {"pure": 5.1}, "free_path_nm": {"pure": 53}}, "mean_scattering_rates_of_phonons_at_300_K_per_ns": {"2 THz": {"by_the_defects": 0.11, "by_their_mass_alone": 0.0015, "by_their_bonds_alone": 0.11, "in_the_pure_crystal": 33}, "3 THz": {"by_the_defects": 0.63, "by_their_mass_alone": 0.0073, "by_their_bonds_alone": 0.63, "in_the_pure_crystal": 75}, "4 THz": {"by_the_defects": 2.1, "by_their_mass_alone": 0.023, "by_their_bonds_alone": 2.2, "in_the_pure_crystal": 130}, "6 THz": {"by_the_defects": 15, "by_their_mass_alone": 0.11, "by_their_bonds_alone": 20, "in_the_pure_crystal": 260}, "8 THz": {"by_the_defects": 57, "by_their_mass_alone": 0.27, "by_their_bonds_alone": 58, "in_the_pure_crystal": 360}, "12 THz": {"by_the_defects": 78, "by_their_mass_alone": 5.4, "by_their_bonds_alone": 80, "in_the_pure_crystal": 350}}}, "lowest_resonance": {"frequency_THz": 8.8}, "the_guest's_neighbours": [{"to": "2 Al", "distance_Å": 1.93, "stretching_constant_eV_per_Å2": 11.6}, {"to": "2 Al", "distance_Å": 2.08, "stretching_constant_eV_per_Å2": 4.2}], "O's_neighbours_in_the_pure_crystal": [{"to": "2 Al", "distance_Å": 1.85, "stretching_constant_eV_per_Å2": 6.7}, {"to": "2 Al", "distance_Å": 1.97, "stretching_constant_eV_per_Å2": 1.5}], "principal_stiffnesses_against_moving_that_atom_alone_eV_per_Å2": {"C": [7.0, 16.6, 30.6], "O in the pure crystal": [12.8, 19.9, 25.5]}}, "HSE06": {"mean_conductivity_at_300_K_W_per_m_K": {"pure": 36.7, "1e17 per cm³": 36.7, "1e18 per cm³": 36.6, "1e19 per cm³": 36.4, "1e20 per cm³": 34.5, "1e21 per cm³": 25.8}, "defects_per_cm3_that_lower_it_by": {"a tenth": 1.8e+20, "half": "over 1e21"}, "with_1e20_defects_per_cm3": {"fall_at_300_K_percent": 6.0, "added_thermal_resistivity_at_300_K_m_K_per_kW": 1.7, "conductivity_at_300_K_with_part_of_the_scattering_W_per_m_K": {"the change of mass alone": 36.6, "the change of the bonds alone": 34.3}, "other_conductivities_W_per_m_K": {"across c, at 300 K": {"pure": 36.7, "with_defects": 34.6}, "along c, at 300 K": {"pure": 36.6, "with_defects": 34.3}, "at 200 K": {"pure": 71.3, "with_defects": 64.2}, "at 400 K": {"pure": 25.2, "with_defects": 24.1}, "at 600 K": {"pure": 15.9, "with_defects": 15.5}, "with boundaries that limit free paths to 20 nm, at 300 K": {"pure": 12.9, "with_defects": 12.1}, "with boundaries that limit free paths to 100 nm, at 300 K": {"pure": 21.5, "with_defects": 19.9}, "with boundaries that limit free paths to 1000 nm, at 300 K": {"pure": 30.5, "with_defects": 28.4}}, "below_which_half_of_the_heat_is_carried_by_relaxation_times_at_300_K": {"frequency_THz": {"pure": 5.1}, "free_path_nm": {"pure": 51}}, "mean_scattering_rates_of_phonons_at_300_K_per_ns": {"2 THz": {"by_the_defects": 0.12, "by_their_mass_alone": 0.0015, "by_their_bonds_alone": 0.12, "in_the_pure_crystal": 35}, "3 THz": {"by_the_defects": 0.68, "by_their_mass_alone": 0.0075, "by_their_bonds_alone": 0.69, "in_the_pure_crystal": 80}, "4 THz": {"by_the_defects": 2.3, "by_their_mass_alone": 0.023, "by_their_bonds_alone": 2.4, "in_the_pure_crystal": 140}, "6 THz": {"by_the_defects": 18, "by_their_mass_alone": 0.12, "by_their_bonds_alone": 25, "in_the_pure_crystal": 280}, "8 THz": {"by_the_defects": 59, "by_their_mass_alone": 0.26, "by_their_bonds_alone": 57, "in_the_pure_crystal": 380}, "12 THz": {"by_the_defects": 80, "by_their_mass_alone": 5.7, "by_their_bonds_alone": 81, "in_the_pure_crystal": 380}}}, "lowest_resonance": {"frequency_THz": 8.6}, "the_guest's_neighbours": [{"to": "2 Al", "distance_Å": 1.93, "stretching_constant_eV_per_Å2": 11.5}, {"to": "2 Al", "distance_Å": 2.09, "stretching_constant_eV_per_Å2": 3.9}], "O's_neighbours_in_the_pure_crystal": [{"to": "2 Al", "distance_Å": 1.85, "stretching_constant_eV_per_Å2": 6.4}, {"to": "2 Al", "distance_Å": 1.97, "stretching_constant_eV_per_Å2": 1.4}], "principal_stiffnesses_against_moving_that_atom_alone_eV_per_Å2": {"C": [6.8, 16.3, 30.2], "O in the pure crystal": [12.7, 19.8, 25.4]}}, "PBEsol": {"mean_conductivity_at_300_K_W_per_m_K": {"pure": 35.9, "1e17 per cm³": 35.9, "1e18 per cm³": 35.9, "1e19 per cm³": 35.6, "1e20 per cm³": 33.6, "1e21 per cm³": 24.7}, "defects_per_cm3_that_lower_it_by": {"a tenth": 1.7e+20, "half": "over 1e21"}, "with_1e20_defects_per_cm3": {"fall_at_300_K_percent": 6.4, "added_thermal_resistivity_at_300_K_m_K_per_kW": 1.9, "conductivity_at_300_K_with_part_of_the_scattering_W_per_m_K": {"the change of mass alone": 35.8, "the change of the bonds alone": 33.4}, "other_conductivities_W_per_m_K": {"across c, at 300 K": {"pure": 36.1, "with_defects": 33.9}, "along c, at 300 K": {"pure": 35.5, "with_defects": 33.0}, "at 200 K": {"pure": 69.5, "with_defects": 62.1}, "at 400 K": {"pure": 24.7, "with_defects": 23.6}, "at 600 K": {"pure": 15.6, "with_defects": 15.2}, "with boundaries that limit free paths to 20 nm, at 300 K": {"pure": 12.7, "with_defects": 11.9}, "with boundaries that limit free paths to 100 nm, at 300 K": {"pure": 21.2, "with_defects": 19.5}, "with boundaries that limit free paths to 1000 nm, at 300 K": {"pure": 29.9, "with_defects": 27.7}}, "below_which_half_of_the_heat_is_carried_by_relaxation_times_at_300_K": {"frequency_THz": {"pure": 5.0}, "free_path_nm": {"pure": 49}}, "mean_scattering_rates_of_phonons_at_300_K_per_ns": {"2 THz": {"by_the_defects": 0.15, "by_their_mass_alone": 0.0017, "by_their_bonds_alone": 0.15, "in_the_pure_crystal": 36}, "3 THz": {"by_the_defects": 0.83, "by_their_mass_alone": 0.0083, "by_their_bonds_alone": 0.85, "in_the_pure_crystal": 81}, "4 THz": {"by_the_defects": 2.8, "by_their_mass_alone": 0.026, "by_their_bonds_alone": 3.0, "in_the_pure_crystal": 140}, "6 THz": {"by_the_defects": 27, "by_their_mass_alone": 0.14, "by_their_bonds_alone": 42, "in_the_pure_crystal": 280}, "8 THz": {"by_the_defects": 59, "by_their_mass_alone": 0.3, "by_their_bonds_alone": 58, "in_the_pure_crystal": 360}, "12 THz": {"by_the_defects": 80, "by_their_mass_alone": 6.7, "by_their_bonds_alone": 81, "in_the_pure_crystal": 380}}}, "lowest_resonance": {"frequency_THz": 8.4}, "the_guest's_neighbours": [{"to": "2 Al", "distance_Å": 1.93, "stretching_constant_eV_per_Å2": 11.3}, {"to": "2 Al", "distance_Å": 2.08, "stretching_constant_eV_per_Å2": 4.2}], "O's_neighbours_in_the_pure_crystal": [{"to": "2 Al", "distance_Å": 1.86, "stretching_constant_eV_per_Å2": 6.4}, {"to": "2 Al", "distance_Å": 1.97, "stretching_constant_eV_per_Å2": 1.6}], "principal_stiffnesses_against_moving_that_atom_alone_eV_per_Å2": {"C": [6.1, 15.4, 28.8], "O in the pure crystal": [11.6, 18.5, 23.9]}}}, "agreement": "At 300 K, 1e20 of these defects per cm³ lower the mean conductivity by 6.2% in r²SCAN, 6% in HSE06 and 6.4% in PBEsol. So the methods agree closely on the added resistivity, whose largest value is 1.13 times the smallest. Beside that of the O that it replaces, the guest's mean stiffness is 7% lower in r²SCAN, 8% lower in HSE06 and 7% lower in PBEsol. In every method the change of the bonds alone scatters more than that of mass. The lowest resonance is at 8.8 THz in r²SCAN, 8.6 THz in HSE06 and 8.4 THz in PBEsol.", "structure": {"host": {"cell_in_Å": {"r²SCAN": {"a": 4.754, "c": 12.98}, "HSE06": {"a": 4.751, "c": 12.973}, "PBEsol": {"a": 4.773, "c": 13.008}}, "sites_in_r²SCAN": [["Al", "12c", 0.0, 0.0, 0.1482], ["O", "18e", 0.3063, 0.0, 0.25]], "starting_structure": "a measured one from the Crystallography Open Database"}, "the_guest's_place_in_r²SCAN_as_fractions_of_the_cell": [0.326, 0.0, 0.25], "nearby_atoms_in_r²SCAN_in_Å_from_the_guest_with_x_along_a_and_y_in_the_plane_of_a_and_b": [["C", 0.0, 0.0, 0.0], ["Al", 0.85, 1.46, -0.93], ["Al", 0.85, -1.46, 0.93], ["Al", -1.55, 0.07, -1.38], ["Al", -1.55, -0.07, 1.38], ["O", -2.27, 1.26, -0.01], ["O", -2.27, -1.26, 0.01], ["O", 1.58, 0.13, -2.21], ["O", 1.58, -0.13, 2.21], ["O", -0.64, 1.42, -2.25], ["O", -0.82, -1.46, -2.16], ["O", -0.64, -1.42, 2.25], ["O", -0.82, 1.46, 2.16], ["O", 2.49, -1.27, 0.02], ["O", 2.49, 1.27, -0.02], ["O", 0.1, 2.89, -0.02], ["O", 0.1, -2.89, 0.02]]}, "notes": {"on all the methods": ["These values are for this defect alone, spread at random, with no clusters or precipitates. The higher concentrations may be far more than the crystal can dissolve.", "Scattering by the defect's spin, or by its hopping between equivalent distortions, is left out.", "Spin–orbit coupling is left out.", "In r²SCAN, the added resistivity at 1e20 per cm³ changes by 0.29% without the finest mesh of wavevectors, by relaxation times, and by 10% if the second neighbours' own force constants come from the strain alone.", "One of the pure crystal's shear moduli can be found from its long waves in two ways, which elasticity requires to agree. As speeds of sound, they differ by 7% in r²SCAN, probably from errors in the supercell's most distant force constants. ", "The pure crystal's own force constants and scattering rates were calculated once beforehand, in 304 core-hours, which the runs below leave out."]}, "run_times": ["r²SCAN relaxation in VASP (80 atoms): 532 s on 16 vCPUs (Intel Xeon).", "r²SCAN force constants in VASP, 3 runs (80 atoms): 664 to 2,562 s each on 16 vCPUs (AMD EPYC).", "the change in the force constants, and the supercell's stability, 4 runs: 1 to 2 s each on 4 vCPUs (AMD EPYC, Intel Xeon).", "r²SCAN relaxation in VASP (160 atoms): 561 s on 32 vCPUs (Intel Xeon).", "r²SCAN force constants in VASP, 3 runs (160 atoms): 1,724 to 2,558 s each on 32 vCPUs (AMD EPYC, Intel Xeon).", "the T-matrix, and the Boltzmann equation in phono3py, 3 runs: 169 to 255 s each on 16 vCPUs (AMD EPYC, Intel Xeon).", "the scattering's phase shifts, for any resonances, 3 runs: 68 to 83 s each on 16 vCPUs (AMD EPYC).", "HSE06 relaxation in VASP (80 atoms): 523 s on 16 vCPUs (Intel Xeon).", "HSE06 single point, with the orbitals' phases, in VASP (80 atoms): 439 s on 16 vCPUs (AMD EPYC).", "HSE06 force constants in VASP, 3 runs (80 atoms): 2,260 to 4,757 s each on 16 vCPUs (AMD EPYC, Intel Xeon).", "PBEsol relaxation in VASP (80 atoms): 97 s on 16 vCPUs (Intel Xeon).", "PBEsol force constants in VASP (80 atoms): 2,126 s on 16 vCPUs (AMD EPYC)."]}